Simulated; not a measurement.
{"formula": "Ba2IrGaN", "space_group": "P4/mmm", "property": "Bader charges", "method": {"name": "r²SCAN+rVV10, with Bader's analysis of the density", "program": "our DFT code", "known_error": "In our tests on over 100 crystals, our DFT code's and VASP's mean charges of an element differed by 0.01 e in the median, and by about 0.3 e at most, in perchlorates, where our DFT code's match a calculation with all the electrons."}, "notes": ["A Bader charge is not an oxidation state: in a salt it's usually smaller, and in an alloy it also counts how the atoms share the space.", "Our own script averages the atoms' charges, and gives any maximum of the density on a bond between two like atoms of a non-metal or metalloid to those atoms.", "Electrons between the atoms, as in an electride, count as an atom's unless the density has a maximum there.", "The values leave out spin–orbit coupling."], "caution": "The crystal's structure or ground state is in some doubt; see the notes after the results.", "values": {"mean_charges_e": {"Ba": 1.2, "Ir": -0.27, "Ga": -0.88, "N": -1.26}, "mean_basin_volumes_Å3": {"Ba": 26.7, "Ir": 27.9, "Ga": 33.7, "N": 12.4}}, "structure": {"cell": {"a": 5.833, "c": 3.742}, "sites": [["Ba", "2e", 0, 0.5, 0.5], ["Ir", "1a", 0, 0, 0], ["Ga", "1c", 0.5, 0.5, 0], ["N", "1b", 0, 0, 0.5]], "relaxed_in": "r²SCAN+rVV10", "starting_structure": "a calculated one from the Alexandria database"}, "ground_state": {"method": "r²SCAN+rVV10", "program": "our DFT code", "energy_above_hull_meV_per_atom": 122, "magnetic_order": "antiferromagnetic"}, "notes_on_the_results": {"notes": ["The remaining notes are on the crystal's structure and ground state.", "Only some starts reach its moments, and DFT often gives such a metal moments that the real one lacks, so this one's may not be real."]}, "run_times": {"this_property": ["Our DFT code, r²SCAN+rVV10 single point with Bader charges, 2 runs (10 atoms, 324 k-points, spin-polarised): 41 to 47 s each on 16 vCPUs (Intel Xeon)."]}}